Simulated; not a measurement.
{"formula": "La2Mg3SiP6", "space_group": "Pnma", "property": "Bader charges", "method": {"name": "r²SCAN, with Bader's analysis of the density", "program": "our DFT code", "known_error": "In our tests on over 100 crystals, our DFT code's and VASP's mean charges of an element differed by 0.01 e in the median, and by about 0.3 e at most, in perchlorates, where our DFT code's match a calculation with all the electrons."}, "notes": ["Sites are numbered by element in the order of the structure's list, and are given only where an element's atoms differ by 0.05 e or more.", "A Bader charge is not an oxidation state: in a salt it's usually smaller, and in an alloy it also counts how the atoms share the space.", "Our own script averages the atoms' charges, and gives any maximum of the density on a bond between two like atoms of a non-metal or metalloid to those atoms."], "caution": "The crystal's structure or ground state is in some doubt; see the notes after the results.", "structure": {"cell": {"a": 11.455, "b": 8.236, "c": 10.75}, "sites": [["La", "8d", 0.0526, 0.004, 0.1782], ["Mg", "4c", 0.1018, 0.25, 0.6066], ["Mg", "8d", 0.2474, 0.5069, 0.921], ["Si", "4c", 0.4037, 0.25, 0.088], ["P", "4c", 0.0884, 0.25, 0.9531], ["P", "4c", 0.0993, 0.25, 0.3696], ["P", "4c", 0.3765, 0.25, 0.8759], ["P", "4c", 0.4095, 0.25, 0.4665], ["P", "8d", 0.1803, 0.5255, 0.67]], "relaxed_in": "r²SCAN", "starting_structure": "a calculated one from the Open Quantum Materials Database"}, "values": {"mean_charges_e": {"La": 1.68, "Mg": 1.64, "Si": 1.96, "P": -1.71}, "charges_of_unlike_sites_e": {"P1": -1.22, "P2": -1.91, "P3": -1.93, "P4": -1.35, "P5": -1.91}, "mean_basin_volumes_Å3": {"La": 21.1, "Mg": 6.2, "Si": 9.3, "P": 30.6}}, "ground_state": {"method": "r²SCAN", "program": "our DFT code", "energy_above_hull_meV_per_atom": 0, "magnetic_order": "none"}, "notes_on_the_results": {"notes": ["The remaining notes are on the crystal's structure and ground state.", "In r²SCAN, a gap as narrow as this crystal's is often half the real one, or less."]}, "run_times": {"this_property": ["Our DFT code, r²SCAN single point with Bader charges (48 atoms, 54 k-points): 51 s on 16 vCPUs (Intel Xeon)."]}}